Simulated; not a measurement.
{"formula": "IrCuB", "space_group": "Fdd2", "property": "Seebeck coefficient against doping and temperature", "of": {"carriers": "electrons"}, "method": {"name": "Boltzmann equation at a constant relaxation time, on r²SCAN's bands with spin–orbit coupling", "program": "The DFT code and BoltzTraP2 26.3.1", "known_error": "In our tests on six undoped semimetals at 300 K, it had the wrong sign in four, and missed the measured coefficients by 9 to 177 μV/K. In later tests with the DFT code on ScAs and WSi₂, whose bands overlap by over 1 eV, it had the right signs, and missed their small coefficients by up to 7 μV/K. Our only test on a doped crystal whose bands overlap by over 0.1 eV in r²SCAN was Cu₃SbSe₄, which is really a semiconductor, and there it missed measured coefficients by up to 340 μV/K."}, "notes": ["Each mass is that of one parabolic band with as many electrons and the same conductivity or Seebeck coefficient. Those are of the electrons alone, and count the undoped crystal's own among them.", "The values without an axis are for grains of all orientations side by side.", "While one sign of carrier conducts, the coefficient depends on how the relaxation time changes with energy, and not on its length. The second set of values has scattering in proportion to the density of states, which in doped crystals missed measurements by more, nearly always falling short, and sometimes had the wrong sign. Among undoped semimetals it had the measured sign in CoSi, NbP, NbAs, TaAs and ScAs, but on r²SCAN's bands not in Fe₂VAl.", "Doping only moves the Fermi level in the static crystal's bands, which is crude at 10²¹ per cm³. Phonon drag and polarons are left out, and whether the crystal can be so doped or so heated isn't calculated."], "caution": "Some of these results are doubtful; see the notes after them.", "values": {"seebeck_coefficient_microvolt_per_K": null}, "structure": {"cell": {"a": 8.678, "b": 9.938, "c": 6.507}, "sites": [["Ir", "16b", 0.0156, 0.1369, 0], ["Cu", "16b", 0.0853, 0.1145, 0.5873], ["B", "16b", 0.0594, 0.2322, 0.2734]], "relaxed_in": "r²SCAN", "starting_structure": "a measured one from the Crystallography Open Database"}, "ground_state": {"method": "r²SCAN", "program": "dft", "energy_above_hull_meV_per_atom": 0, "magnetic_order": "none"}, "notes_on_the_results": {"notes": ["The interpolation misses further points by about 14 meV, which is more than our check allows. So the figures are only a guide, and aren't counted as this crystal's values.", "The undoped crystal's own electrons and holes change the coefficient by 10 μV/K or more up to 10²¹ per cm³ at 300 K, up to 10²¹ at 600 K and up to 10²¹ at 900 K, and the second set's often at heavier doping and lower temperature too. Those values hang on the overlap, and on giving electrons and holes the same relaxation time. r²SCAN can close a real gap.", "The bands have an overlap of 0.72 eV, against an overlap of 0.73 eV without spin–orbit coupling. A narrow gap or an overlap can change much with the method, and these results with it.", "Within 0.3 eV of their bottom, the conduction bands have minima at a point near k = (0.6, 0, 0) (2 valleys, with one spin) and at a point near k = (0.62, 0, 0) (2 valleys, with one spin, 0.03 eV higher). Here k is in the reciprocal axes of the conventional cell. Valleys with a barrier of under 15 meV between them count as one. Where the coupling parts the spins, a valley that is named for a point may lie beside it.", "BoltzTraP2 interpolated the bands from 832 k-points that symmetry leaves distinct, and misses further points in and around the overlap by about 14 meV.", "If the real crystal has a gap, even HSE06 may leave it too narrow or closed, since the structure was relaxed without one, which can move the bonds that set it.", "The undoped values hang on the overlap, and the coefficient above all on the assumption that electrons and holes have the same relaxation time. At 300 and 600 K the two sets disagree even in its sign, so the bands alone don't settle it.", "The highest power factor is sought among the dopings of 10¹⁷ to 10²¹ per cm³ that give the coefficient the carriers' own sign, and leave the Fermi level within 0.5 eV of the overlap. At 300, 600 and 900 K it is still rising at one of those limits. At 300, 600 and 900 K its coefficient is under 100 μV/K in size, so the carriers' own conduction of heat would leave a poor thermoelectric."]}, "run_times": {"this_property": ["r²SCAN+SOC single point with band energies, 7 runs (12 atoms, 8×8×8 k-mesh): from 71 s (bands at 58 k-points) to 84 s (bands at 130 k-points) on 16 vCPUs (AMD EPYC), summing to 9.3 min.", "BoltzTraP2, band interpolation and Boltzmann transport (12 atoms, 20 bands, 832 irreducible k-points): 32 s on 4 vCPUs (AMD EPYC).", "BoltzTraP2, band interpolation and search for valleys (12 atoms, 20 bands, 832 irreducible k-points): 27 s on 4 vCPUs (AMD EPYC).", "Together these used 2.5 vCPU-hours."]}}